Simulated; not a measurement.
{"material": "amorphous Si₆₅Mg₃₅ oxide", "family": "silicate glasses and oxynitrides", "design": {"base": "Si", "second": "Mg", "second_percent": 35, "third": null, "third_percent": 0, "fourth": null, "fourth_percent": 0, "nitrogen": 0}, "nominal_atomic_percent": {"Mg": 13.21, "O": 62.26, "Si": 24.53}, "method": "One cell of this glass, which learned potentials quenched from the melt and DFT then relaxed. One cell's values scatter about the glass's. Springs kept the hot anions from pairing. So fast a quench leaves more disorder than a real glass has, and the composition may really crystallise or unmix. VASP then calculated the cells in r²SCAN+rVV10 at one k-point, without spin. A cell counts as relaxed if no force is over 0.15 eV/Å. A learned potential proposes how the ions follow a strain or a field, and directions in which it slides are pinned. That can leave one cell's modulus a fifth too high. The moduli are Voigt's averages, an upper bound. Neighbours are counted within 1.32 times the cation's usual distance to its three nearest anions, and their means are over the cations. The mean bond length averages each kind of bond's median. The formation energy is from the elements' crystals and molecules, whose runs had their own cutoff and k-meshes, with no correction. The electrons' responses are plain r²SCAN's. The spectrum is of independent electrons on a finer mesh, with the empty bands raised by HSE06's shift. Tauc's line is fitted where α is 30,000 to 200,000 per cm, and no gap is given where it ends well below the cells' lowest transitions. The index is at 633 nm, from ε∞ in a finite field, with that spectrum's dispersion.", "check_against_measurements": {"summary": "Against measurements on dense films and bulk glasses of oxides and oxynitrides, this method's mean error, and its root-mean-square error in a change, were: density 1% low and 5% (45 cases); Young's modulus 18% low and 21% (29 cases); index 1% high and 3% (34 cases); dielectric constant κ 3% low and 37% (76 cases); Tauc gap 13% low and 23% (31 cases, and 1 with no value). Over amorphous materials of all sorts, they were 1% high and 2% for 50 bond lengths, and 1% high and 13% for 53 coordination numbers. No formation energy or thermal conductivity was compared.", "properties": {"density": {"bar": "met", "least_change_taken_as_resolved": "12%"}, "Young's modulus": {"bar": "missed, with an error in a change of 21% (23% among films), against a bar of 11% and 64% for predicting no change", "least_change_taken_as_resolved": "26%"}, "refractive index": {"bar": "missed, with an error in a change of 4.1% among films, against a bar of 3.5% and 19% for predicting no change", "least_change_taken_as_resolved": "7%"}, "dielectric constant κ": {"bar": "missed, with an error in a change of 37% (45% among films), against a bar of 15% and 90% for predicting no change", "least_change_taken_as_resolved": "57%"}, "Tauc gap": {"bar": "missed, with an error in a change of 23%, against a bar of 9% and 39% for predicting no change", "least_change_taken_as_resolved": "26%"}, "mean bond length": {"bar": "missed, with an error in a change of 2.7% among films, against a bar of 2% and 22% for predicting no change", "least_change_taken_as_resolved": "4%"}, "mean coordination number": {"bar": "missed, with an error in a change of 13% (15% among films), against a bar of 10% and 69% for predicting no change", "least_change_taken_as_resolved": "17%"}}}, "atoms_in_the_cell": {"Mg": 13, "O": 61, "Si": 24}, "density_g_per_cm3": 2.667, "youngs_modulus_gpa": 83.901, "mean_coordination": 4.189, "mean_bond_length_angstrom": 1.773, "formation_energy_ev_per_atom": -2.955, "static_dielectric_constant": 5.94, "refractive_index": 1.567, "tauc_gap_ev": 6.09, "bulk_modulus_gpa": 61.33, "shear_modulus_gpa": 32.98, "electronic_dielectric_constant": 2.425, "hse06_gap_between_levels_at_gamma_ev": 5.353, "failures": [], "structure_from_the_learned_potential": {"cubic_cell_side_angstrom": 10.714, "positions_angstrom": {"Mg": [[6.305, 9.906, 3.771], [4.181, 2.084, 10.227], [2.663, 1.259, 7.141], [2.843, 9.444, 3.281], [9.572, 5.377, 3.888], [4.962, 6.067, 10.169], [8.233, 10.171, 1.434], [8.859, 2.41, 3.205], [8.01, 10.634, 6.412], [4.713, 9.362, 0.946], [7.458, 0.701, 9.117], [4.22, 4.302, 7.595], [0.743, 0.626, 5.011]], "O": [[3.869, 3.847, 4.437], [5.692, 6.728, 5.356], [5.905, 4.266, 6.009], [8.447, 6.852, 4.172], [7.299, 9.179, 5.383], [5.184, 2.588, 1.52], [0.162, 2.086, 8.95], [8.524, 3.528, 7.296], [1.018, 0.186, 7.145], [4.319, 2.446, 7.272], [9.118, 0.31, 8.042], [5.95, 9.159, 8.179], [4.941, 5.282, 1.245], [2.873, 6.371, 10.51], [6.121, 1.438, 10.302], [0.461, 1.785, 0.87], [8.058, 9.219, 3.05], [2.101, 2.12, 5.393], [4.618, 8.925, 4.104], [3.712, 0.095, 0.226], [5.403, 5.822, 7.953], [1.253, 9.936, 10.019], [2.15, 5.903, 2.156], [9.844, 8.814, 5.239], [10.336, 1.988, 6.37], [8.964, 6.086, 0.507], [0.605, 6.963, 4.01], [3.368, 8.25, 1.762], [3.989, 8.152, 6.572], [6.255, 3.949, 3.37], [7.572, 7.336, 9.262], [5.503, 1.861, 5.027], [5.826, 10.642, 1.956], [10.469, 5.151, 6.543], [4.356, 0.016, 6.635], [1.595, 9.377, 4.79], [10.363, 1.089, 3.318], [1.865, 0.077, 2.41], [9.426, 3.505, 10.498], [10.233, 10.084, 1.184], [5.425, 7.985, 10.491], [9.474, 5.729, 8.755], [7.837, 5.976, 6.75], [8.159, 1.46, 5.199], [1.287, 3.999, 10.537], [7.799, 1.452, 1.749], [1.174, 7.273, 6.47], [9.08, 3.736, 4.737], [7.447, 9.772, 10.312], [1.546, 5.671, 8.548], [6.64, 1.015, 7.378], [9.458, 4.209, 2.309], [2.737, 1.325, 9.073], [3.186, 6.724, 4.475], [0.961, 7.838, 0.952], [2.414, 4.65, 6.485], [3.363, 9.444, 8.703], [1.428, 4.552, 4.184], [3.688, 4.19, 9.485], [7.209, 4.167, 0.902], [9.901, 8.217, 9.919]], "Si": [[6.265, 1.34, 1.211], [2.416, 3.642, 5.112], [0.166, 2.811, 10.389], [8.789, 4.503, 0.905], [0.627, 8.171, 5.186], [6.247, 5.801, 6.565], [0.243, 9.017, 0.136], [2.311, 4.981, 9.799], [6.608, 8.592, 9.59], [5.424, 3.468, 4.665], [2.722, 10.565, 9.715], [4.403, 7.661, 5.081], [5.318, 1.389, 6.606], [8.403, 8.401, 4.426], [10.521, 1.054, 7.739], [0.451, 0.612, 2.0], [1.932, 6.037, 3.719], [9.011, 6.863, 9.81], [8.927, 2.684, 5.906], [9.034, 5.075, 7.349], [2.403, 7.147, 1.162], [5.836, 4.114, 1.768], [4.454, 9.339, 7.54], [1.203, 5.736, 6.991]]}}, "structure_relaxed_by_dft": {"cubic_cell_side_angstrom": 10.698, "positions_angstrom": {"Mg": [[6.292, 9.907, 3.776], [4.172, 2.105, 10.218], [2.654, 1.263, 7.131], [2.848, 9.453, 3.277], [9.549, 5.361, 3.882], [4.966, 6.058, 10.152], [8.216, 10.16, 1.434], [8.848, 2.4, 3.207], [8.001, 10.598, 6.416], [4.718, 9.346, 0.957], [7.45, 0.726, 9.112], [4.228, 4.294, 7.586], [0.729, 0.622, 5.008]], "O": [[3.868, 3.832, 4.415], [5.683, 6.707, 5.338], [5.896, 4.254, 6.009], [8.432, 6.833, 4.168], [7.271, 9.155, 5.384], [5.167, 2.598, 1.535], [0.174, 2.098, 8.925], [8.505, 3.507, 7.299], [1.022, 0.175, 7.134], [4.304, 2.44, 7.248], [9.105, 0.307, 8.045], [5.943, 9.134, 8.154], [4.916, 5.295, 1.256], [2.882, 6.37, 10.492], [6.106, 1.46, 10.29], [0.435, 1.782, 0.863], [8.04, 9.211, 3.05], [2.092, 2.107, 5.382], [4.611, 8.915, 4.098], [3.725, 0.098, 0.23], [5.403, 5.822, 7.949], [1.251, 9.941, 10.007], [2.14, 5.89, 2.145], [9.819, 8.804, 5.244], [10.313, 1.971, 6.358], [8.97, 6.079, 0.505], [0.595, 6.95, 4.006], [3.367, 8.24, 1.772], [3.971, 8.124, 6.559], [6.257, 3.957, 3.367], [7.565, 7.322, 9.252], [5.503, 1.853, 5.011], [5.816, 10.637, 1.965], [10.47, 5.113, 6.53], [4.352, 0.009, 6.614], [1.588, 9.368, 4.774], [10.345, 1.08, 3.319], [1.872, 0.086, 2.382], [9.402, 3.505, 10.469], [10.213, 10.068, 1.187], [5.416, 7.975, 10.474], [9.477, 5.727, 8.73], [7.839, 5.961, 6.729], [8.143, 1.432, 5.191], [1.29, 3.995, 10.53], [7.79, 1.46, 1.744], [1.16, 7.259, 6.468], [9.045, 3.728, 4.738], [7.426, 9.772, 10.295], [1.559, 5.652, 8.537], [6.633, 1.011, 7.371], [9.436, 4.193, 2.307], [2.735, 1.337, 9.062], [3.176, 6.706, 4.467], [0.962, 7.83, 0.948], [2.427, 4.64, 6.468], [3.356, 9.436, 8.689], [1.421, 4.538, 4.175], [3.704, 4.18, 9.482], [7.185, 4.178, 0.885], [9.897, 8.213, 9.888]], "Si": [[6.248, 1.352, 1.217], [2.415, 3.629, 5.095], [0.163, 2.815, 10.368], [8.771, 4.497, 0.901], [0.62, 8.16, 5.182], [6.246, 5.795, 6.555], [0.246, 9.012, 0.133], [2.321, 4.973, 9.793], [6.598, 8.581, 9.571], [5.424, 3.462, 4.656], [2.725, 10.558, 9.707], [4.394, 7.642, 5.066], [5.312, 1.381, 6.592], [8.381, 8.383, 4.423], [10.509, 1.046, 7.733], [0.446, 0.611, 1.994], [1.921, 6.025, 3.707], [9.01, 6.855, 9.788], [8.899, 2.666, 5.902], [9.031, 5.053, 7.333], [2.406, 7.139, 1.161], [5.82, 4.127, 1.771], [4.441, 9.316, 7.521], [1.211, 5.719, 6.982]]}}, "run_times": ["melt and quench on the learned potential PET-MAD-S 1.6 (with VASP's single points, to correct its pressure), 6 runs (98 to 101 atoms): 5,406 to 7,275 s each on 4 vCPUs (AMD EPYC).", "r²SCAN+rVV10 relaxation in VASP, 6 runs (98 to 101 atoms): 171 to 819 s each on 16 vCPUs (AMD EPYC, Intel Xeon).", "r²SCAN response to a field in VASP, 4 runs (98 to 101 atoms): 631 to 1,241 s each on 16 vCPUs (AMD EPYC, Intel Xeon).", "r²SCAN+rVV10 force constants in VASP, 4 runs (98 to 101 atoms): 439 to 648 s each on 16 vCPUs (AMD EPYC).", "r²SCAN+rVV10 elastic constants in VASP, 6 runs (98 to 101 atoms): 573 to 775 s each on 16 vCPUs (AMD EPYC, Intel Xeon).", "HSE06 levels in VASP, 4 runs (98 to 101 atoms): 84 to 129 s each on 16 vCPUs (AMD EPYC, Intel Xeon).", "r²SCAN optical spectrum in VASP, 4 runs (98 to 101 atoms): 299 to 518 s each on 16 vCPUs (AMD EPYC, Intel Xeon)."]}